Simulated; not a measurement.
{"formula": "Zr4Ru5Sn", "space_group": "P4/mmm", "property": "plasma frequency and Fermi velocity", "method": {"name": "r²SCAN", "program": "The DFT code and BoltzTraP2 26.3.1", "known_error": "In our tests on 28 metals, its plasma frequencies missed the measured ones by 13% in the median and were mostly too high, most of all in the magnets Fe and FeSn, at 1.7 and 2.6 times the measured."}, "notes": ["BoltzTraP2 interpolated the bands from 1965 irreducible k-points. The sums over the Fermi surface are at 300 K, without spin–orbit coupling. The plasma frequency is Drude's, unscreened. All electrons are taken to have one mean free path λ, which isn't calculated. Correlations that make electrons heavier are left out."], "values": {"plasma_frequency_eV": 3.19, "rms_fermi_velocity_1e5_m_per_s": 6.38, "resistivity_times_mean_free_path_1e-16_ohm_m2": 33.2, "lowest_plasma_frequency_eV": 1.07, "highest_plasma_frequency_eV": 3.83, "resistivity_times_mean_free_path_along_best_axis_1e-16_ohm_m2": 22.9, "resistivity_times_mean_free_path_along_worst_axis_1e-16_ohm_m2": 308}, "structure": {"cell": {"a": 3.26, "c": 16.122}, "sites": [["Zr", "2g", 0, 0, 0.1007], ["Zr", "2g", 0, 0, 0.3034], ["Ru", "1c", 0.5, 0.5, 0], ["Ru", "2h", 0.5, 0.5, 0.2019], ["Ru", "2h", 0.5, 0.5, 0.4022], ["Sn", "1b", 0, 0, 0.5]], "relaxed_in": "r²SCAN", "starting_structure": "a calculated one from the Alexandria database"}, "ground_state": {"method": "r²SCAN", "program": "dft", "energy_above_hull_meV_per_atom": 71, "magnetic_order": "none"}, "notes_on_the_results": {"notes": ["The plasma frequency is 3.83 eV in the ab plane and 1.07 along c, with a root mean square of 3.19. On their own k-mesh, these sums have 0.16 states per eV and atom at the Fermi level.", "The resistivity times λ is 22.9 × 10⁻¹⁶ Ω m² in the ab plane and 308 along c, with a harmonic mean of 33.2."]}, "run_times": {"this_property": ["r²SCAN single point with band energies (10 atoms, 288 k-points, bands at 56 k-points): 15 s on 4 vCPUs (AMD EPYC).", "r²SCAN single point with band energies, 9 runs (10 atoms, 288 k-points): from 10 s (bands at 128 k-points) to 43 s (bands at 982 k-points) on 16 vCPUs, summing to 3.3 min.", "BoltzTraP2, band interpolation and Boltzmann transport, 5 runs (10 atoms): from 7 s (10 bands, 56 irreducible k-points) to 34 s (10 bands, 1,965 irreducible k-points) on 4 vCPUs (AMD EPYC), summing to 65 s.", "Together these used 58 vCPU-minutes."]}}